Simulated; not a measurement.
{"conductor": "Mo (bcc)", "boundary": "Σ33 (554)[1-10] symmetric tilt boundary", "disorientation_deg": 59.0, "series": ["The resistance of grain boundaries in Mo (bcc): symmetric tilt about [1-10]", "The resistance of the Σ33 (554)[1-10] symmetric tilt boundary in cubic conductors"], "method": "Landauer transmission at zero bias between two semi-infinite perfect crystals, from plane-wave PAW DFT in our DFT code, in r²SCAN, PBEsol and LAK (the meta-GGA of Lebeda, Aschebrock and Kümmel), all on one structure. The junction's potential comes from a slab of 126 atoms, with about 15 Å or more of each crystal, k-points that span 38 Å or more, a Gaussian smearing of 0.1 eV and no search for lower electronic states. The program then solved that slab again with Fermi–Dirac occupations at 300 K, on k-points that it chose for an error of 1% in the resistance (400 inequivalent ones in r²SCAN, where the table of runs counts the first run's). Each crystal's potential comes from a bulk run of its own. The plane waves fade out smoothly around 450 eV in r²SCAN, 300 eV in PBEsol and 570 eV in LAK. The conductance per area, G, is averaged over the electrons' energies at 300 K, with the atoms at rest, and is summed over 644 inequivalent k-points in r²SCAN, which the program refined. With G₁ and G₂ the perfect crystals' ballistic conductances, the specific resistance is 1/G − (1/G₁ + 1/G₂)/2, a formula that takes the arriving electrons' directions to be randomised. 1 fΩ m² is 10⁻¹⁵ Ω m².", "structure_found_by": "The clean boundary is flat, ordered and at 0 K. 1,072 trials on interatomic potentials, ranked by the learned potential PET-MAD, proposed its forms. r²SCAN relaxed the best in a periodic bicrystal, whose boundaries are about 12 Å apart, and this is the lowest that ended soundly, or the simplest that ties with it. It was then set between two perfect crystals at r²SCAN's lattice, which were held at the offset of that bicrystal's grains, and r²SCAN relaxed the 19 Å between them again, in a slab with about 7 Å or more of each.", "tests": "On 15 ordered grain boundaries in 11 conductors, 25 Å of each crystal in the slab changed the resistance by at most 0.5%. Relaxing a region about 10 Å thicker around each of those boundaries changed its resistance by at most 2%. As a second code, SIESTA with TBtrans repeated 200 of our smaller ordered boundaries in PBEsol, on the same structures and by the same formula. Of those, 95 had a guest, and 183 were drawn at random. It gave no result on 2 more. Our DFT code's whole resistance differed from SIESTA's by a median 1.3%, and by at most 20%.", "lab_check": "This method missed its lab check. As a share of what measured polycrystals show for each boundary crossed, which is itself uncertain by up to twofold, the median resistance of clean coincidence boundaries was about 90% in Al, 20% in Cu and 20% in Ni. Against less certain measurements it was about 50% in Au and 80% in Mo. Aluminium's coherent twin resisted 9 times as much as in its one measurement, in each of two programs. Earlier studies by this method missed too, as real boundaries in bulk metals resisted more than the calculated ones.", "doubts": ["Some of these results are doubtful; see the notes after them."], "results": {"r²SCAN": {"specific_resistance_fOhm_m2": 0.828, "conductance_per_fOhm_m2": 0.6038, "perfect_crystal's_ballistic_conductance_per_fOhm_m2": 1.21, "percent_of_channels_reflected": 50.0, "program's_estimate_of_the_k_sum's_error_in_the_conductance_percent": 0.8}, "PBEsol": {"specific_resistance_fOhm_m2": 0.792, "conductance_per_fOhm_m2": 0.6283, "perfect_crystal's_ballistic_conductance_per_fOhm_m2": 1.25, "percent_of_channels_reflected": 49.8, "program's_estimate_of_the_k_sum's_error_in_the_conductance_percent": 0.9}, "LAK": {"specific_resistance_fOhm_m2": 0.872, "conductance_per_fOhm_m2": 0.5765, "perfect_crystal's_ballistic_conductance_per_fOhm_m2": 1.16, "percent_of_channels_reflected": 50.3, "program's_estimate_of_the_k_sum's_error_in_the_conductance_percent": 0.9}}, "range_across_methods_as_percent_of_their_mean": 9.6, "resistivity_that_one_such_boundary_across_a_line_every_10_nm_would_add_uOhm_cm": {"r²SCAN": 8.28, "PBEsol": 7.92, "LAK": 8.72}, "copper_calculated_likewise": {"boundary": "Σ5 (210)[001] symmetric tilt boundary", "specific_resistance_fOhm_m2": {"r²SCAN": 0.142, "PBEsol": 0.14, "LAK": 0.146}, "this_boundary's_over_that": {"r²SCAN": 5.8, "PBEsol": 5.7, "LAK": 6.0}}, "the_boundary": {"about": "In r²SCAN, for the clean boundary in the periodic bicrystal. A bond joins atoms within 3.8 Å. An atom is disturbed if its neighbours lie, as a root mean square, over a tenth of the shortest bond from their places in either grain.", "lattice_constants_A": [3.151, 3.151, 3.151], "energy_J_m2": 2.142, "excess_volume_A3_per_A2": 0.27, "repeat's_area_A2": 40.3, "the_boundary's_plane_is": "no mirror or glide plane", "disturbed_atoms_per_nm2": 27.3, "net_bonds_missing_per_nm2": 14.9, "shortest_distances_A": {"bicrystal": {"Mo–Mo": 2.39}, "bulk": {"Mo–Mo": 2.73}}}, "its_electrons": {"method": "r²SCAN", "percent_reflected_at_0.15_eV_below_the_Fermi_level_at_it_and_0.15_eV_above": [48, 50, 51], "least_and_most_Bader_charge_e": {"between_the_crystals": {"Mo": [-0.21, 0.13]}, "in_the_lower_crystal": {"Mo": 0.01}}}, "structure": {"repeat_in_the_plane_A": [[4.4559, 0.0, 0.0], [-2.2279, 9.0499, 0.0]], "lower_crystal": {"fills_the_heights_below_A": 2.85, "vectors_A": [[-4.4559, 0.0, 0.0], [-2.2279, -9.0499, 0.0], [2.2279, 3.8394, 0.3878]], "atoms_A": [["Mo", -0.073, 1.398, 6.147]]}, "atoms_between_A": [["Mo", -0.073, 6.881, 3.05], ["Mo", -0.073, 1.673, 3.433], ["Mo", 2.155, 5.517, 3.829], ["Mo", 2.155, 0.3, 4.204], ["Mo", -0.073, 4.145, 4.591], ["Mo", 2.155, 7.987, 4.987], ["Mo", 2.155, 2.769, 5.359], ["Mo", -0.073, 6.618, 5.769], ["Mo", -0.074, 1.394, 6.139], ["Mo", 2.154, 5.25, 6.528], ["Mo", 2.153, 0.018, 6.934], ["Mo", -0.073, 3.881, 7.307], ["Mo", 2.159, 7.713, 7.716], ["Mo", 2.153, 2.488, 8.03], ["Mo", -0.072, 6.352, 8.504], ["Mo", -0.08, 1.109, 8.863], ["Mo", 2.16, 4.995, 9.237], ["Mo", -0.064, 8.776, 9.687], ["Mo", -0.076, 3.605, 9.99], ["Mo", 2.159, 7.418, 10.428], ["Mo", 2.14, 2.236, 10.559], ["Mo", -0.046, 6.051, 11.375], ["Mo", -0.004, 0.717, 11.714], ["Mo", 2.181, 4.623, 11.767], ["Mo", 2.297, 1.88, 12.914], ["Mo", 2.272, 7.169, 13.058], ["Mo", 0.067, 3.333, 13.286], ["Mo", 0.057, 8.413, 13.688], ["Mo", 2.312, 4.649, 14.271], ["Mo", 0.072, 0.777, 14.583], ["Mo", 0.073, 6.029, 14.916], ["Mo", 2.298, 2.16, 15.385], ["Mo", 2.294, 7.389, 15.702], ["Mo", 0.076, 3.549, 16.119], ["Mo", 0.071, 8.736, 16.492], ["Mo", 2.302, 4.91, 16.893], ["Mo", 0.071, 1.067, 17.274], ["Mo", 0.072, 6.292, 17.653], ["Mo", 2.302, 2.435, 18.067], ["Mo", 2.3, 7.655, 18.438], ["Mo", 0.073, 3.818, 18.826], ["Mo", 0.072, 9.02, 19.22], ["Mo", 2.3, 5.188, 19.605], ["Mo", 0.073, 1.346, 19.996], ["Mo", 0.073, 6.554, 20.381], ["Mo", 2.301, 2.717, 20.76], ["Mo", 2.3, 7.927, 21.148], ["Mo", 0.073, 4.084, 21.539]], "upper_crystal": {"fills_the_heights_above_A": 21.735, "vectors_A": [[4.4559, 0.0, 0.0], [2.2279, 9.0499, 0.0], [-2.2279, -3.8394, 0.3878]], "atoms_A": [["Mo", 2.301, 7.652, 18.439]]}}, "notes_on_the_results": {"doubts": ["In the transmission's longer slab r²SCAN leaves a force of 0.11 eV/Å on a relaxed atom."]}, "run_times": ["r²SCAN relaxation between two leads, in our DFT code (84 atoms): 16 s on one H200.", "r²SCAN transmission in our DFT code (126 atoms): 1,925 s on one H200.", "PBEsol transmission in our DFT code (126 atoms): 676 s on one H200.", "LAK transmission in our DFT code (126 atoms): 5,053 s on one H200."]}